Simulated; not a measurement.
{"formula": "YRhO3", "space_group": "Pnma", "property": "relaxed structure and formation energy", "method": {"name": "r²SCAN", "program": "dft", "known_error": "On oxides and halides in our tests, it missed measured formation enthalpies by 0.07 eV per atom and volumes by 1% on average. Its competing phases and elements may have used any of our builds. Put on one zero, their energies agreed within 0.13 meV per atom in nine of ten, but about one magnetic run in fifty ended in another state."}, "notes": ["A learned potential took the relaxation's first steps, and DFT finished it. No distortion of lower symmetry was looked for, except any that an order of spins or orbitals brings, so the crystal may be unstable against one.", "The hull is built from a list of measured and predicted phases of these elements, in the same method. Most of those were relaxed by a learned potential and then loosely by DFT, which in a few left the potential's cell as it was.", "In our tests the cohesive energies of 22 transition metals missed by 0.4 eV per atom on average, and a compound carries its elements' errors in proportion.", "A label such as O1 counts that element's sites, in the structure's order.", "The formation energy is relative to hcp Y (ferromagnetic in r²SCAN, unlike the real metal; the moments lower that metal by about 40 meV per Y atom), fcc Rh and O₂ molecules.", "Our list of phases has no other structure of this formula, so none was compared.", "The relaxed crystal is itself among the listed phases, one from the Materials Project.", "In our tests on compounds of Rh, Ir, Pd, Pt or Au with oxygen or a halogen, the gap in r²SCAN was typically 30 to 50% narrower than HSE06's, which may itself be too wide."], "structure": {"cell": {"a": 5.751, "b": 7.586, "c": 5.227}, "sites": [["Y", "4c", 0.0836, 0.25, 0.4705], ["Rh", "4a", 0, 0, 0], ["O", "4c", 0.4489, 0.25, 0.6317], ["O", "8d", 0.1907, 0.5615, 0.6775]], "relaxed_in": "r²SCAN", "before_relaxation": {"source": "a calculated one from the Materials Project", "space_group": "Pnma", "cell": {"a": 5.759, "b": 7.58, "c": 5.227}, "sites": [["Y", "4c", 0.0837, 0.25, 0.4703], ["Rh", "4a", 0, 0, 0], ["O", "4c", 0.4485, 0.25, 0.6322], ["O", "8d", 0.1904, 0.5613, 0.6766]]}}, "values": {"formation_energy_eV_per_atom": -2.443, "energy_above_hull_meV_per_atom": 0, "cohesive_energy_eV_per_atom": 6.06, "band_gap_eV": 1.2, "gap_is_direct": true, "least_direct_gap_eV": 1.2, "density_g_per_cm3": 6.99, "volume_Å3_per_atom": 11.4, "magnetic_order": "none", "dimensions_of_bonding": 3, "is_polar": false, "nearest_neighbours_Å": {"Rh–O": 2.04, "Y–O": 2.22}, "neighbours": {"Y": "8 O at 2.22 to 2.67 Å [1 more O at 3.24 Å]", "Rh": "6 O (2 at 2.04 and 4 at 2.06 Å) [RhO₆ octahedron, angles 86 to 94°]", "O1": "2 Rh at 2.04 Å and 2 Y at 2.22 and 2.26 Å", "O2": "2 Rh at 2.06 Å and 3 Y (1 at 2.27, 1 at 2.47 and 1 at 2.67 Å)"}, "shortest_distances_of_other_pairs_Å": {"Y–Rh": 3.06, "Y–Y": 3.69, "Rh–Rh": 3.79}, "lowest_mixture_of_other_formulas": [{"formula": "Y2Rh2O7", "space_group": "Fd-3m", "share_of_atoms": 0.825, "formation_energy_eV_per_atom": -2.32, "structure_is_by_analogy": true}, {"formula": "Y2O3", "space_group": "Ia-3", "share_of_atoms": 0.125, "formation_energy_eV_per_atom": -3.871, "structure_is_from": "the Materials Project"}, {"formula": "Rh", "share_of_atoms": 0.05}], "energy_above_that_mixture_meV_per_atom": -45}, "notes_on_the_results": {"notes": ["Through its 8 O, Y shares faces with 2 Rh, edges with 4 Y and 4 Rh, and corners with 6 Y and 2 Rh. Through its 6 O, Rh shares faces with 2 Y, edges with 4 Y, and corners with 2 Y and 6 Rh (Rh–O–Rh 137 to 141°).", "No moments survive from a start with parallel spins.", "The band gap is direct, at Γ."]}, "run_times": {"relaxation_and_ground_state": ["r²SCAN single point, 2 runs (20 atoms): 13 s (180 k-points) and 34 s (54 k-points, spin-polarised) on 4 vCPUs (Intel Xeon).", "r²SCAN relaxation (20 atoms, 54 k-points, 5 steps): 16 s on 4 vCPUs (Intel Xeon 6975P-C).", "r²SCAN single point with band energies, 2 runs (20 atoms, 54 k-points): 18 s (bands at 72 k-points) and 18 s (bands at 4 k-points) on 4 vCPUs (Intel Xeon).", "Together these used 6.6 vCPU-minutes."]}}